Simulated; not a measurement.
{"formula": "Cs3Y(PO4)2", "space_group": "P2_1", "property": "point defect", "of": {"defect": "O vacancy", "site": ["O", "2a", 0.434, 0.3152, 0.9904]}, "method": {"name": "HSE06 supercell at one k-point, with the atoms held where r²SCAN left them after a search in PBEsol, and corrected for its size", "program": "VASP 6.6.1, with our DFT code for the band gap and the permittivities, and pydefect 0.10.1 for the correction", "known_error": "Seven anion vacancies' levels were 0.5 eV from measured ones on average."}, "notes": ["Only the nearest neighbours are listed, so longer bonds may be left out.", "The remaining notes are on the crystal's structure and ground state.", "The gap in r²SCAN is typically 20 to 30% too narrow, by our tests."], "caution": "Some of these results are doubtful; see the notes after them.", "structure": {"cell": {"a": 10.253, "b": 10.378, "c": 10.591, "beta": 107.64}, "sites": [["Cs", "2a", 0.0099, 0, 0.2952], ["Cs", "2a", 0.0315, 0.35, 0.1659], ["Cs", "2a", 0.2728, 0.0624, 0.0662], ["Cs", "2a", 0.2811, 0.4776, 0.5184], ["Cs", "2a", 0.332, 0.5965, 0.9572], ["Cs", "2a", 0.4768, 0.8974, 0.7207], ["Y", "2a", 0.1587, 0.1453, 0.6628], ["Y", "2a", 0.3428, 0.79, 0.3361], ["P", "2a", 0.0978, 0.6704, 0.1491], ["P", "2a", 0.1334, 0.7984, 0.5762], ["P", "2a", 0.3627, 0.1351, 0.4261], ["P", "2a", 0.3991, 0.2735, 0.8464], ["O", "2a", 0.0119, 0.2486, 0.4992], ["O", "2a", 0.0228, 0.1529, 0.7928], ["O", "2a", 0.0565, 0.616, 0.0089], ["O", "2a", 0.1149, 0.9369, 0.6248], ["O", "2a", 0.1422, 0.8146, 0.1547], ["O", "2a", 0.201, 0.7119, 0.6939], ["O", "2a", 0.2185, 0.8039, 0.4783], ["O", "2a", 0.2282, 0.6024, 0.2411], ["O", "2a", 0.2672, 0.3391, 0.7559], ["O", "2a", 0.2795, 0.1238, 0.5238], ["O", "2a", 0.2908, 0.2207, 0.3088], ["O", "2a", 0.3634, 0.1266, 0.8314], ["O", "2a", 0.3854, 0.9982, 0.3764], ["O", "2a", 0.434, 0.3152, 0.9904], ["O", "2a", 0.4785, 0.8002, 0.2072], ["O", "2a", 0.4942, 0.6908, 0.4988]], "relaxed_in": "r²SCAN", "starting_structure": "a measured one from the Crystallography Open Database"}, "values": {"host_band_gap_eV": 6.26, "stable_charges": [2, 0], "further_charges_may_be_stable": true, "transition_levels": [{"charges": "+2/0", "above_valence_band_eV": 2.84, "below_conduction_band_eV": 3.42}]}, "ground_state": {"method": "r²SCAN", "program": "our DFT code", "energy_above_hull_meV_per_atom": 0, "magnetic_order": "none"}, "notes_on_the_results": {"notes": ["Charges from +2 to 0 were calculated, in a supercell of 56 atoms whose images lie 10.3 Å apart. There, at one mean-value k-point, away from Γ, VASP relaxed eight defect structures with PBEsol, and then, with r²SCAN, the best at each charge that the defect held. A relaxation stops, often at its first step in the second functional, once it is predicted to gain under 4 meV more in the first or 8 meV in the second, and that gain is counted. One that runs out of steps may have up to 50 meV left. The size correction (after Kumagai and Oba) uses a static permittivity of 7.4 to 8.8 by axis. Of three sites it is on the one that is lowest at a charge of +2, by 1.49 and 1.68 eV in PBEsol. Its other charges were started only there, and on another site its levels may differ. Of the 16 sites that O has, only three were calculated.", "VASP then ran HSE06 on three of the defect's structures and on the perfect cell, with the atoms held. Those are the states that were stable in r²SCAN or might become so, and the hybrid hasn't tested any other charge. The valence-band top is the perfect cell's highest level, moved by r²SCAN's step from its k-point to the true top, and the gap of 6.3 eV is HSE06's by our DFT code.", "As the Fermi level rises through the gap, the defect's charge goes from +2 to 0. (+2/0) lies 2.84 eV above the valence-band top and 3.42 eV below the conduction-band bottom. It takes more than one electron at once (negative U), and there the charge +1 lies 0.29 eV higher. No negative state was found to be stable in the gap.", "Counting from the valence-band top, the study from r²SCAN's energies, in the same gap, has (+2/0) at 2.75 eV.", "At a charge of +2, one P atom nearby moves 1.3 Å away from the site, and then has 4 O at 1.50 to 1.67 Å. At a charge of 0, its nearest P (at first 1.52 Å away) moves about 0.1 Å inwards.", "No run was made at a negative charge, since the search stops where PBEsol shows no level of the defect's own for more electrons, so such a state isn't ruled out.", "HSE06 often makes so wide a gap too narrow, by a few tenths of an eV or, in the widest, by over 2 eV, so levels may lie further from one edge or both than is given, and one just inside the true gap may be missed."]}, "run_times": {"this_property": ["Our DFT code, r²SCAN single point (56 atoms, 12 k-points): 16 s on 16 vCPUs (AMD EPYC).", "Our DFT code, HSE06 single point with band energies (56 atoms, 6 k-points, bands at 1 k-point): 6.7 min on 32 vCPUs (Intel Xeon).", "Our DFT code, r²SCAN single point with band energies (56 atoms, 3×3×3 k-mesh, bands at 4 k-points): 20 s on 16 vCPUs (AMD EPYC).", "Our DFT code, r²SCAN DFPT Γ-point phonons, permittivity and Born charges with their ground state (56 atoms, 12 k-points, further k-points of its own for the field's response): 5.5 min on 16 vCPUs (AMD EPYC).", "pydefect, finite-size charge corrections, 10 runs: 2 to 3 s each on 4 vCPUs, summing to 22 s.", "Its runs, timed or not, include those on the perfect crystal, and the semilocal search for the defect's structures."]}}